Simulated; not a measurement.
{"formula": "CdZn2O3", "space_group": "Cc", "property": "Pockels effect", "method": {"name": "r²SCAN perturbation theory for χ⁽²⁾, the Raman tensors, the Born charges and the vibrations at Γ, in a clamped cell at 0 K and at low optical frequency", "program": "The DFT code, with our own scripts for combining those by Veithen, Gonze and Ghosez's formula", "known_error": "The error of these figures isn't known, since our tests against measurement counted no such run."}, "notes": ["r²SCAN can make the gap of an oxide of Zn far too narrow and the electrons' response too large, as in our tests it made ZnO's d₃₃ three times what Zu et al. (arXiv:2304.14532) measured.", "The remaining notes are on the crystal's structure and ground state.", "The gap of an oxide of Zn, Cd, In or tetravalent Sn in r²SCAN is often half the real one."], "caution": "Some of these results are doubtful; see the notes after them.", "values": {"largest_r_pm_per_V": null, "largest_n3r_pm_per_V": null, "largest_n3r_over_the_permittivity_along_the_field_pm_per_V": null}, "structure": {"cell": {"a": 5.761, "b": 10.081, "c": 5.713, "beta": 108.58}, "sites": [["Cd", "4a", 0, 0.0876, 0], ["Zn", "4a", 0.0004, 0.4176, 0.0068], ["Zn", "4a", 0.0017, 0.2558, 0.508], ["O", "4a", 0.0987, 0.4189, 0.3716], ["O", "4a", 0.1405, 0.2671, 0.8741], ["O", "4a", 0.1429, 0.0986, 0.403]], "relaxed_in": "r²SCAN", "starting_structure": "a calculated one from the Alexandria database"}, "ground_state": {"method": "r²SCAN", "program": "dft", "energy_above_hull_meV_per_atom": 47, "magnetic_order": "none"}, "notes_on_the_results": {"notes": ["This run failed a check, so its figures are only in these notes, as calculated, and aren't given as values. In r²SCAN the least direct gap is only 0.57 eV, under our limit of 0.7 eV, below which a response of third order depends strongly on the gap, and may not be converged.", "The electrons' response keeps r²SCAN's own gap, which is about 0.6 eV on its k-mesh, though a mesh can miss the band edges. The cell is clamped, as above its acoustic resonances, so the part that a piezoelectric strain adds is left out.", "r in pm/V, with its electrons' and its ions' parts in brackets, and x along a, y along b and z normal to both: r₃₃ = +8.13 (+10.7, −2.62), r₁₁ = −6.10 (−7.38, +1.28), r₂₁ = +5.69 (+6.90, −1.21), r₆₂ = +5.62 (+6.84, −1.23), r₅₁ = −4.15 (−4.95, +0.80), r₁₃ = −4.14 (−4.87, +0.73), and the other independent entries are smaller.", "The largest coefficient for any polarisation of the light and direction of the field is 8.46 pm/V, for light polarised at θ = 71° from z and φ = 0° from x, and a field at θ = 70° from z and φ = 0° from x. The clamped permittivity along that field is 10.8.", "Of that coefficient, taken as positive, the electrons give +10.1 pm/V and the ions −1.67. The ions' largest parts come from the vibrations at 370 cm⁻¹ (−1.25 pm/V, with its kinetic energy 82% on O and 14% on Zn) and 496 cm⁻¹ (−0.24 pm/V, with 95% on O).", "The electrons' refractive index n at low frequency is 2.346 for light polarised at θ = 11° from z and φ = 180° from x; 2.362 along b; 2.375 at θ = 79° from z and φ = 0° from x (x lies along a, and z is normal to a and b). A field E changes the refractive index n by −n³rE/2.", "The product n³r reaches 113 pm/V, for about the same light and field as r.", "The ratio of n³r to the clamped permittivity along the field reaches 10.5 pm/V, for about the same light and field as r."]}, "run_times": {"this_property": ["r²SCAN DFPT Raman tensors and χ⁽²⁾ with their ground state (12 atoms, 4×4×4 k-mesh, 9×9×9 k-mesh for the density and further k-points of its own for the field's response): 21 min on 16 vCPUs (AMD EPYC).", "r²SCAN DFPT Γ-point phonons, permittivity and Born charges with their ground state (12 atoms, 294 k-points, further k-points of its own for the field's response): 6.1 min on 16 vCPUs (AMD EPYC).", "Together these used 7.2 vCPU-hours."]}}